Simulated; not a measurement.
{"formula": "ZnV3O(PO4)3", "space_group": "P2_1", "property": "band gap and magnetic moments under pressure", "method": {"name": "r²SCAN+U (U = 1 eV on V), from cells of slightly less and more volume with the shape and atoms relaxed, at 0 K", "program": "dft", "known_error": "In our tests of r²SCAN on nine mostly stiff crystals without moments, the gap's dE/d ln V was on average 1.0 eV from the measured one and its dE/dP 7 meV per GPa, though a soft crystal's error per GPa can be many times that, and those tests say nothing of a magnet's slopes."}, "notes": ["The remaining notes are on the crystal's structure and ground state.", "In our tests on oxides, the gap in r²SCAN with a U missed measured ones by 0.5 eV on average, and was about as often too wide as too narrow.", "r²SCAN+U can choose the wrong magnetic order, or give one to a crystal that really has none.", "With a U, an order of the d orbitals can distort a crystal far more than it really does."], "caution": "Some of these results are doubtful; see the notes after them.", "structure": {"cell": {"a": 7.328, "b": 6.245, "c": 10.702, "beta": 100.54}, "sites": [["Zn", "2a", 0.1127, 0, 0.1366], ["V", "2a", 0.1361, 0.0035, 0.7988], ["V", "2a", 0.2722, 0.5051, 0.4485], ["V", "2a", 0.4994, 0.2559, 0.0004], ["P", "2a", 0.1946, 0.5052, 0.1253], ["P", "2a", 0.2233, 0.5042, 0.7697], ["P", "2a", 0.2756, 0.0045, 0.5202], ["O", "2a", 0.0041, 0.0005, 0.9562], ["O", "2a", 0.0954, 0.6903, 0.7972], ["O", "2a", 0.0972, 0.3173, 0.7982], ["O", "2a", 0.1536, 0.508, 0.2595], ["O", "2a", 0.1576, 0.0048, 0.624], ["O", "2a", 0.2269, 0.2021, 0.4357], ["O", "2a", 0.2266, 0.8081, 0.4349], ["O", "2a", 0.2764, 0.5046, 0.6416], ["O", "2a", 0.2893, 0.7181, 0.1004], ["O", "2a", 0.2931, 0.2944, 0.1027], ["O", "2a", 0.373, 0.0087, 0.9107], ["O", "2a", 0.3976, 0.5054, 0.8772], ["O", "2a", 0.4828, 0.0047, 0.5825]], "relaxed_in": "r²SCAN+U (U = 1 eV on V)", "starting_structure": "a calculated one from the Materials Project"}, "values": {"gap_slope_with_pressure_meV_per_GPa": null, "gap_slope_with_log_volume_eV": null, "least_direct_gap_slope_with_log_volume_eV": null, "log_moment_slope_with_log_volume": null, "hydrostatic_bulk_modulus_GPa": null}, "ground_state": {"method": "r²SCAN+U", "program": "dft", "energy_above_hull_meV_per_atom": 68, "band_gap_eV": 0.85, "magnetic_order": "ferromagnetic", "kind_of_order_is_decided_in_this_method": false}, "notes_on_the_results": {"notes": ["Under pressure the cell's shape doesn't follow smoothly, so the numbers that follow may be far off, and don't count as results. With 2% less and more volume (steps of 0.02 in ln V), and the shape and atoms relaxed, in the same magnetic order, the pressure changes by +13.22 and −17.42 GPa, which is a bulk modulus of 766 GPa. Each 1% of volume changes a by 1.34%, b by −1.65% and c by 1.25%, and the angles too. The r²SCAN+U gap changes by +13 meV when squeezed and by +26 meV when stretched. Those make no single slope. The squeezed side alone gives a dE/d ln V of −0.63 eV and the stretched side 1.30, and neither counts as a result. The least direct gap changes by +12 meV when squeezed and by +26 meV when stretched. Those make no single slope. The squeezed side alone gives a dE/d ln V of −0.62 eV and the stretched side 1.30, and neither counts as a result. The integral of the spin density's size, which is 0.32 μB per atom, changes by +0.28% when squeezed and by +0.25% when stretched, so d ln m/d ln V is −0.01. The net moment doesn't change.", "Its elastic constants didn't settle whether the structure is mechanically stable, and these results are for it with its symmetry kept.", "The remaining notes are on the crystal's structure and ground state.", "The crystal's relaxation began in space group P2_1/m with 40 atoms in the primitive cell, and didn't keep that symmetry.", "The magnetic order is undecided, since the lowest states are too close to rank with confidence.", "The gap depends on the order: in r²SCAN+U and on the same k-points, another state, with opposed spins and no net moment, has a gap that is 0.05 eV wider."]}, "run_times": {"this_property": ["r²SCAN+U relaxation in a fixed cell, 9 runs (40 atoms, 80 k-points, spin-polarised): from 2.8 min (1 step) to 12 min (8 steps) on 16 vCPUs, summing to 64 min.", "r²SCAN+U single point with band energies, 3 runs (40 atoms, 80 k-points, spin-polarised): from 2.3 min (bands at 46 k-points) to 3.9 min (bands at 37 k-points) on 16 vCPUs (Intel Xeon), summing to 9.0 min.", "Together these used 20 vCPU-hours."]}}